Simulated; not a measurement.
{"formula": "EuGe(BO3)2", "space_group": "R-3", "property": "magnetic ground state among collinear orders", "method": {"name": "r²SCAN", "program": "dft", "known_error": "On compounds whose moments are Eu's in our tests, it told rightly whether a magnet has a net moment or is an antiferromagnet in 40 of 65, gave a net moment to 25 of the 51 antiferromagnets, and gave moments to all 6 that have no magnetic order. Its competing phases and elements may have used any of our builds. Put on one zero, their energies agreed within 0.13 meV per atom in nine of ten, but about one magnetic run in fifty ended in another state."}, "notes": ["The moments are spins alone, and a site's is that within a sphere whose radius is about 0.4 of its atom's shortest bond.", "r²SCAN can make the volume of a compound of divalent Eu 5% too small.", "r²SCAN puts europium's filled 4f states too high, so the real gap may be much wider than r²SCAN's.", "The nearest spins form triangles, whose three spins can't all be opposed. So a non-collinear order, which this search leaves out, may be lower."], "caution": "Some of these results are doubtful; see the notes after them.", "structure": {"cell": {"a": 4.782, "c": 16.37}, "sites": [["Eu", "3a", 0, 0, 0], ["Ge", "3b", 0, 0, 0.5], ["B", "6c", 0, 0, 0.2298], ["O", "18f", 0.0199, 0.4158, 0.9012]], "relaxed_in": "r²SCAN", "starting_structure": "a calculated one from the Open Quantum Materials Database"}, "values": {"magnetic_order": "antiferromagnetic", "kind_of_order_is_decided_in_this_method": true, "net_moment_μB_per_formula_unit": 0.0, "site_moments_μB": {"Eu": [6.76, -6.76]}, "list_of_orders": [{"order": "the ground state's order (spins opposed in 2/3 of the Eu–Eu pairs at 4.78 Å and 2/3 at 6.12 Å)", "energy_meV_per_magnetic_atom": -1.1}, {"order": "spins opposed in 2/3 of the Eu–Eu pairs at 4.78 Å and 1/3 at 6.12 Å", "energy_meV_per_magnetic_atom": -1.1}, {"order": "spins opposed in none of the Eu–Eu pairs at 4.78 Å and all at 6.12 Å", "energy_meV_per_magnetic_atom": -0.5}, {"order": "parallel spins", "energy_meV_per_magnetic_atom": 0}]}, "ground_state": {"method": "r²SCAN", "program": "dft", "energy_above_hull_meV_per_atom": 46}, "notes_on_the_results": {"notes": ["By their coarse meshes of k-points, the list's energies can be several meV off.", "Going by its formulas, the lowest mixture of competing phases holds more trivalent Eu than the crystal does. r²SCAN binds that ion too weakly, and so puts the crystal too low against that mixture.", "Spins are opposed in 2/3 of the Eu–Eu pairs at 4.78 Å and in 2/3 at 6.12 Å. The spins form alternating (012) layers, 3.7 Å apart.", "This is the lowest state found from four collinear starts. The list's distances and energies, per Eu, are from rougher runs with fewer k-points, on the structure relaxed from parallel spins. With the full k-points, and relaxed only where that promised a gain, this state lies 1.1 meV per Eu below parallel spins. Relaxing this order promised next to no gain, so its structure is the one to which the parallel start relaxed."]}}